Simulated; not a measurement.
{"formula": "SrCoIrO6", "space_group": "P312", "property": "plasma frequency and Fermi velocity", "method": {"name": "r²SCAN+U (U = 2.3 eV on Co)", "program": "The DFT code and BoltzTraP2 26.3.1", "known_error": "In our tests on 28 metals, its plasma frequencies missed the measured ones by 13% in the median and were mostly too high, most of all in the magnets Fe and FeSn, at 1.7 and 2.6 times the measured."}, "notes": ["BoltzTraP2 interpolated the bands from 709 irreducible k-points. The sums over the Fermi surface are at 300 K, without spin–orbit coupling, averaged over magnetic domains. The plasma frequency is Drude's, unscreened. All electrons are taken to have one mean free path λ, which isn't calculated. Correlations that make electrons heavier are left out.", "These figures depend on the U, and this method can leave a real Mott insulator metallic.", "These are the figures of the magnetic order that is given, and can change much with that order.", "The remaining notes are on the crystal's structure and ground state.", "The magnetic orders were compared without spin–orbit coupling, which is strong on Ir, and can change which is lowest.", "r²SCAN+U can choose the wrong magnetic order, or give one to a crystal that really has none."], "caution": "Some of these results are doubtful; see the notes after them.", "values": {"plasma_frequency_eV": 0.38, "rms_fermi_velocity_1e5_m_per_s": 0.66, "resistivity_times_mean_free_path_1e-16_ohm_m2": 246, "lowest_plasma_frequency_eV": 0.21, "highest_plasma_frequency_eV": 0.44, "resistivity_times_mean_free_path_along_best_axis_1e-16_ohm_m2": 188, "resistivity_times_mean_free_path_along_worst_axis_1e-16_ohm_m2": 642}, "structure": {"cell": {"a": 5.039, "c": 5.351}, "sites": [["Sr", "1a", 0, 0, 0], ["Co", "1d", "1/3", "2/3", 0.5], ["Ir", "1f", "2/3", "1/3", 0.5], ["O", "6l", 0.0029, 0.3814, 0.6954]], "relaxed_in": "r²SCAN+U (U = 2.3 eV on Co)", "starting_structure": "a calculated one from the Alexandria database"}, "ground_state": {"method": "r²SCAN+U", "program": "dft", "energy_above_hull_meV_per_atom": 26, "magnetic_order": "antiferromagnetic"}, "notes_on_the_results": {"notes": ["The plasma frequency is 0.44 eV in the ab plane and 0.21 along c, with a root mean square of 0.38. On their own k-mesh, these sums have 0.17 states per eV and atom at the Fermi level.", "The resistivity times λ is 188 × 10⁻¹⁶ Ω m² in the ab plane and 642 along c, with a harmonic mean of 246.", "In this method it has few carriers, whose number rests on a slight overlap of the bands, so these figures are only rough.", "The remaining notes are on the crystal's structure and ground state.", "In its magnetic order, a distortion strains the crystal by up to 1.2% and shifts atoms by up to 0.03 Å, which is averaged out in the structure that is given.", "The crystal comes out as a metal with its U, which suits insulators: a U favours moments, and an order of charges or orbitals that would open a gap can be missed.", "Spin–orbit coupling takes the ground state's density of states at the Fermi level from 0.25 to 0.32 per eV per atom."]}, "run_times": {"this_property": ["r²SCAN+U single point with band energies, 6 runs (18 atoms, 360 k-points, spin-polarised): from 56 s (bands at 110 k-points) to 1.7 min (bands at 354 k-points) on 16 vCPUs (AMD EPYC), summing to 8.4 min.", "BoltzTraP2, band interpolation and Boltzmann transport, 3 runs (18 atoms, 10 bands): from 3 s (110 irreducible k-points) to 5 s (709 irreducible k-points) on 4 vCPUs (AMD EPYC), summing to 12 s.", "Together these used 2.3 vCPU-hours."]}}